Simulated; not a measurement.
{"material": "amorphous SiO₂/largely crystalline HfO₂ with an oxide layer of Eu", "family": "dipole layers between amorphous silica and largely crystalline hafnia", "design": {"dopant": "Eu", "codopant": null, "share": 50}, "added_cations_1e14_per_cm2": {"Eu": 7.26}, "method": "Learned potentials made this structure. NEP89 quenched the two films, and PET-MAD relaxed them, and then, with every mass set to 25 u, melted the middle of the stack at 5000 K, held it at 3200 K for 4.5 ps, cooled it to 1400 K in 9 ps and then to 100 K, and relaxed it. r²SCAN in VASP at 420 eV (PAW, Γ point, dipole correction) then relaxed it for up to 12 steps, towards 0.12 eV/Å. Atoms tagged 0 stayed where the potentials put them, and those tagged 2 moved as one body. A threshold shift is the vacuum step of a blank, which is the same stack with a layer of HfO₂, less this stack's. The learned potential is poor for open 4f shells, so it melted Y in place of Eu, and only the DFT relaxation tells the two apart. There Eu is trivalent, with its 4f electrons held in the core, so their levels are left out of the gap. Our DFT code has no PAW file of Eu, Gd or Yb with 4f in the core, so VASP calculated these cells. The undoped ones are our DFT code's.", "check_against_measurements": "This method missed its check: for six elements, differences between mean shifts were 0.32 V off, where 0.25 was allowed and predicting no change gives 0.44. That supports a large change's direction, and not its size. The other quantities are unchecked. No measured shift was compared for Eu.", "limits": "There is no silicon channel, gate metal or fixed charge, and the layer was put at the interface by hand. The potentials have no explicit long-range electrostatics. PET-MAD's energies favour large dipoles more than r²SCAN's do, so it probably exaggerates differences between layers. The slab's free faces can set its gap. The melt's height is fixed by an assumed volume for each oxide, which the added thickness mostly repeats.", "note": "This is one small glass. Its step scatters from glass to glass by 0.6 to 1.2 V, depending on the layer, so only the mean of many is a prediction. A state's shares are of its weight inside VASP's PAW spheres, and another division would give other shares.", "zero_of_the_shifts": "The blank only adds HfO₂ to HfO₂, which should shift nothing, yet its vacuum step lies 0.26 ± 0.05 V from that of the stack with no layer, for an unknown cause. So the zero of these shifts is unsure by about that much, and those from the blank were mostly more negative than the measured ones.", "threshold_shift_of_all_cells_V": {"mean": -0.406, "standard_error": 0.071, "cells": 128, "mean_from_the_stack_with_no_layer": -0.141}, "r2SCAN": {"vacuum_step_hafnia_less_silica_eV": -0.738, "slab_gap_eV": 4.103, "highest_filled_state_shares": {"Si": 0.0, "O": 0.91, "Hf": 0.04, "Eu": 0.04}, "lowest_empty_state_shares": {"Si": 0.0, "O": 0.14, "Hf": 0.83, "Eu": 0.03}, "threshold_shift_V": -0.802, "largest_force_left_eV_per_angstrom": 1.101, "dopants": {"Eu": {"effective_coordination_number": 5.46, "oxygen_bond_angstrom": 2.305, "share_of_its_oxygens_on_Si": 0.34, "share_of_its_oxygens_on_Hf": 0.69}}, "Si_O_Si_bridges": 43, "oxygens_on_one_Si": 10, "O_O_bonds": 0}, "structure_from_the_learned_potentials": {"cell_angstrom": [10.5, 10.5, 30.0], "elements": "Si O Si O O O O Si Si Si O Si Si O O O O O Si O O O Si Si O O Si O O Si Si O Si O O O O O Si O O Si O O O O O Si Si O O O O Si Si O O O O O O Si Si O O O O Si O Si O O O Hf Hf O Hf Hf O Hf Hf O O O O O O O O O Hf Hf Hf O O O O O O O Hf Hf Hf Hf O O O O Hf O O O Hf O O Hf O O O O O Hf O O O O O Hf O O O O Hf O Hf Hf Hf Hf O O O O O Hf Eu O O O Eu O O O Eu O O Eu Eu O O Eu Eu O O Eu", "tags": "11111001000011011001110101010110000100111000010100101100000111001011101122211121121121111122211112121112121211111212221211212212111211111211122111111111111111111111", "positions_angstrom": [[7.283, 6.789, 10.392], [9.617, 9.621, 12.994], [1.502, 4.35, 10.998], [5.5, 9.828, 19.032], [7.29, 0.466, 10.302], [4.228, 0.771, 6.44], [3.615, 0.023, 8.795], [10.37, 6.759, 10.557], [8.544, 1.323, 6.556], [1.654, 8.799, 7.06], [7.317, 7.693, 6.537], [6.32, 3.353, 6.592], [6.669, 5.531, 13.179], [7.04, 3.005, 10.516], [10.498, 6.438, 8.981], [6.723, 5.755, 11.529], [8.819, 7.087, 10.78], [3.289, 8.769, 6.891], [4.272, 9.977, 7.41], [6.457, 8.158, 10.73], [0.764, 0.969, 12.762], [6.531, 6.879, 14.037], [1.027, 1.058, 6.271], [5.686, 3.043, 9.619], [3.034, 5.487, 8.457], [4.635, 1.964, 10.258], [7.544, 6.204, 7.18], [0.939, 7.763, 11.133], [8.376, 9.32, 8.42], [3.796, 0.784, 11.011], [7.316, 1.665, 11.428], [3.107, 3.1, 7.566], [0.102, 6.146, 7.401], [7.594, 2.522, 6.007], [7.888, 10.376, 6.14], [8.822, 1.646, 12.125], [9.104, 5.886, 6.873], [1.35, 9.315, 8.602], [2.024, 1.949, 13.003], [9.825, 0.069, 10.407], [0.201, 5.281, 11.371], [2.081, 4.222, 8.101], [1.308, 1.248, 7.877], [0.946, 4.78, 7.094], [2.177, 1.953, 5.493], [1.559, 3.277, 12.174], [8.712, 1.345, 8.2], [4.897, 8.257, 11.197], [7.343, 9.203, 7.14], [6.665, 4.953, 6.6], [3.43, 1.238, 12.554], [1.139, 9.95, 6.013], [4.45, 9.814, 11.064], [3.873, 5.665, 9.827], [8.544, 0.18, 9.324], [5.803, 9.532, 7.532], [6.145, 2.661, 8.07], [0.892, 7.412, 6.752], [7.179, 6.339, 8.759], [8.011, 4.631, 13.583], [1.418, 3.726, 9.515], [9.912, 0.418, 12.045], [2.012, 0.276, 8.988], [4.918, 3.121, 5.755], [2.837, 5.308, 11.081], [10.025, 1.533, 5.911], [2.194, 0.824, 10.48], [10.404, 8.664, 14.089], [5.02, 4.526, 9.729], [3.613, 2.255, 6.266], [4.238, 7.214, 10.057], [4.331, 7.738, 12.62], [1.973, 9.639, 22.658], [8.979, 7.968, 23.788], [0.24, 5.531, 22.18], [9.043, 6.908, 18.167], [8.97, 2.664, 21.59], [8.956, 2.845, 16.947], [8.988, 4.542, 22.685], [3.803, 5.814, 17.985], [5.529, 7.964, 20.068], [7.229, 6.723, 23.916], [2.467, 4.129, 17.268], [7.106, 1.092, 21.429], [5.477, 1.576, 23.362], [7.34, 8.907, 20.409], [8.968, 9.789, 18.617], [6.804, 8.662, 16.236], [0.242, 3.593, 21.141], [1.93, 9.808, 18.704], [3.72, 0.24, 23.195], [7.221, 0.24, 23.207], [5.476, 7.976, 23.782], [1.998, 1.829, 19.421], [3.728, 3.602, 21.16], [5.198, 10.008, 14.318], [3.658, 8.862, 20.373], [3.731, 9.162, 24.498], [1.553, 8.777, 14.157], [8.979, 1.572, 23.378], [3.745, 0.254, 19.435], [1.957, 2.139, 17.394], [7.266, 0.337, 19.543], [3.739, 5.534, 22.178], [3.542, 6.22, 20.126], [1.978, 1.576, 23.36], [5.43, 7.006, 18.349], [1.968, 7.069, 21.982], [5.651, 2.53, 17.596], [3.687, 1.035, 21.331], [6.306, 1.594, 12.63], [4.181, 6.272, 16.038], [1.988, 2.63, 21.566], [5.49, 4.548, 22.675], [8.98, 1.549, 19.876], [0.218, 0.238, 23.205], [5.47, 7.068, 21.976], [3.729, 6.721, 23.919], [5.498, 1.838, 19.586], [0.225, 9.158, 24.507], [0.194, 8.905, 20.321], [5.352, 8.171, 15.106], [7.218, 9.161, 24.507], [0.286, 6.26, 20.199], [1.988, 4.546, 22.677], [0.23, 6.717, 23.925], [7.235, 3.622, 21.145], [7.244, 5.532, 22.178], [7.256, 6.299, 20.233], [2.487, 2.43, 14.483], [10.143, 4.234, 16.07], [5.478, 9.641, 22.646], [3.898, 0.586, 15.3], [0.009, 1.599, 17.668], [0.123, 0.365, 19.447], [9.002, 7.801, 19.967], [5.485, 2.653, 21.569], [1.975, 7.971, 23.787], [7.11, 3.733, 16.615], [7.299, 1.294, 17.708], [0.424, 1.018, 21.368], [8.982, 7.065, 21.98], [8.973, 9.635, 22.661], [1.943, 7.811, 20.01], [0.152, 5.429, 18.089], [10.044, 9.042, 15.639], [5.441, 4.511, 13.619], [1.936, 5.434, 13.974], [7.217, 5.531, 18.139], [8.482, 1.622, 15.375], [1.958, 7.026, 18.064], [3.892, 1.302, 17.549], [8.307, 10.093, 16.402], [10.123, 7.104, 13.77], [5.168, 4.339, 18.282], [10.215, 5.023, 13.961], [1.727, 8.958, 16.541], [1.953, 0.576, 16.085], [8.967, 4.159, 18.528], [6.884, 2.751, 14.314], [3.601, 4.45, 14.853], [3.799, 9.182, 16.192], [5.046, 2.297, 15.591], [2.212, 7.212, 12.762]]}, "structure_after_r2SCAN": {"cell_angstrom": [10.5, 10.5, 30.0], "elements": "Si O Si O O O O Si Si Si O Si Si O O O O O Si O O O Si Si O O Si O O Si Si O Si O O O O O Si O O Si O O O O O Si Si O O O O Si Si O O O O O O Si Si O O O O Si O Si O O O Hf Hf O Hf Hf O Hf Hf O O O O O O O O O Hf Hf Hf O O O O O O O Hf Hf Hf Hf O O O O Hf O O O Hf O O Hf O O O O O Hf O O O O O Hf O O O O Hf O Hf Hf Hf Hf O O O O O Hf Eu O O O Eu O O O Eu O O Eu Eu O O Eu Eu O O Eu", "tags": "11111001000011011001110101010110000100111000010100101100000111001011101122211121121121111122211112121112121211111212221211212212111211111211122111111111111111111111", "positions_angstrom": [[7.308, 6.833, 10.334], [9.291, 9.37, 12.825], [1.404, 4.278, 10.942], [5.285, 9.97, 18.55], [7.127, 0.32, 10.108], [4.228, 0.771, 6.44], [3.615, 0.023, 8.795], [10.34, 6.748, 10.544], [8.544, 1.323, 6.556], [1.654, 8.799, 7.06], [7.317, 7.693, 6.537], [6.32, 3.353, 6.592], [6.775, 5.359, 12.978], [6.833, 2.836, 10.6], [10.498, 6.438, 8.981], [6.801, 5.717, 11.373], [8.816, 7.2, 10.732], [3.289, 8.769, 6.891], [4.272, 9.977, 7.41], [6.416, 8.175, 10.639], [0.36, 0.951, 12.827], [6.652, 6.672, 13.881], [1.027, 1.058, 6.271], [5.566, 3.041, 9.593], [3.034, 5.487, 8.457], [4.376, 2.079, 10.207], [7.544, 6.204, 7.18], [0.908, 7.758, 11.091], [8.376, 9.32, 8.42], [3.773, 0.871, 11.186], [6.9, 1.367, 11.322], [3.107, 3.1, 7.566], [0.102, 6.146, 7.401], [7.594, 2.522, 6.007], [7.888, 10.376, 6.14], [8.264, 1.31, 12.262], [9.104, 5.886, 6.873], [1.35, 9.315, 8.602], [1.639, 1.893, 13.081], [9.715, 0.151, 10.463], [0.133, 5.246, 11.287], [2.081, 4.222, 8.101], [1.308, 1.248, 7.877], [0.946, 4.78, 7.094], [2.177, 1.953, 5.493], [1.327, 3.136, 12.043], [8.712, 1.345, 8.2], [4.922, 8.327, 11.214], [7.343, 9.203, 7.14], [6.665, 4.953, 6.6], [3.138, 1.21, 12.767], [1.139, 9.95, 6.013], [4.315, 9.826, 11.109], [3.835, 5.633, 9.858], [8.544, 0.18, 9.324], [5.803, 9.532, 7.532], [6.145, 2.661, 8.07], [0.892, 7.412, 6.752], [7.179, 6.339, 8.759], [8.058, 4.383, 13.345], [1.365, 3.686, 9.454], [9.572, 0.29, 12.108], [2.012, 0.276, 8.988], [4.918, 3.121, 5.755], [2.797, 5.149, 11.061], [10.025, 1.533, 5.911], [2.179, 0.772, 10.528], [10.084, 8.37, 13.885], [5.037, 4.574, 9.687], [3.613, 2.255, 6.266], [4.112, 7.174, 10.284], [4.561, 7.898, 12.733], [1.741, 9.769, 22.111], [8.747, 8.098, 23.241], [0.008, 5.661, 21.633], [9.01, 7.015, 17.718], [8.755, 2.805, 21.012], [8.692, 2.65, 16.914], [8.757, 4.672, 22.138], [3.607, 5.815, 17.619], [5.358, 8.142, 19.59], [6.998, 6.853, 23.369], [2.541, 4.137, 16.793], [7.019, 1.28, 20.894], [5.246, 1.706, 22.816], [7.135, 9.078, 19.975], [8.708, 9.897, 18.209], [6.791, 7.941, 16.228], [0.024, 3.768, 20.521], [1.744, 9.892, 18.219], [3.488, 0.37, 22.648], [6.99, 0.37, 22.66], [5.245, 8.106, 23.235], [1.756, 1.923, 18.861], [3.505, 3.709, 20.653], [5.778, 10.03, 14.665], [3.448, 8.963, 19.879], [3.5, 9.292, 23.951], [1.209, 8.627, 13.816], [8.748, 1.702, 22.831], [3.479, 0.38, 18.952], [1.655, 2.222, 16.578], [7.04, 0.437, 19.066], [3.508, 5.665, 21.631], [3.187, 6.212, 19.635], [1.747, 1.706, 22.813], [5.062, 7.144, 17.963], [1.736, 7.199, 21.434], [5.387, 2.665, 17.187], [3.418, 1.161, 20.815], [5.67, 1.21, 12.321], [4.219, 6.246, 15.648], [1.753, 2.761, 20.992], [5.258, 4.678, 22.128], [8.766, 1.853, 19.066], [-0.013, 0.368, 22.658], [5.238, 7.198, 21.429], [3.498, 6.851, 23.372], [5.255, 1.951, 19.134], [-0.007, 9.288, 23.96], [0.012, 9.042, 19.804], [5.384, 7.917, 14.888], [6.987, 9.291, 23.96], [0.073, 6.448, 19.75], [1.757, 4.676, 22.13], [-0.002, 6.847, 23.378], [7.011, 3.772, 20.621], [7.013, 5.662, 21.631], [7.044, 6.51, 19.677], [1.755, 2.802, 14.423], [10.24, 3.825, 16.042], [5.247, 9.771, 22.099], [4.025, 0.426, 15.054], [-0.072, 1.353, 17.07], [-0.042, 0.458, 18.926], [8.802, 7.94, 19.45], [5.27, 2.813, 21.056], [1.744, 8.101, 23.24], [6.943, 3.659, 16.184], [6.928, 1.283, 17.21], [0.051, 1.214, 20.821], [8.751, 7.195, 21.433], [8.741, 9.765, 22.114], [1.741, 7.926, 19.497], [-0.007, 5.389, 17.788], [9.808, 8.933, 15.392], [5.479, 4.399, 13.266], [1.897, 5.53, 13.739], [7.009, 5.842, 17.428], [8.444, 1.56, 15.163], [1.81, 7.082, 17.575], [3.7, 1.291, 17.054], [7.883, 9.908, 15.947], [9.782, 6.805, 13.751], [5.077, 4.471, 17.912], [10.303, 4.695, 13.89], [1.538, 8.958, 16.092], [2.025, 0.562, 15.382], [8.64, 4.315, 18.066], [6.843, 2.528, 14.05], [3.61, 4.423, 14.501], [3.682, 9.009, 15.51], [4.799, 2.352, 15.156], [2.358, 7.269, 12.588]]}, "run_times": ["melt and quench of 2 cells with the learned potential PET-MAD, 64 runs (164 atoms): 2,331 to 5,099 s each on 4 vCPUs (AMD EPYC, Intel Xeon).", "r²SCAN relaxation in VASP, 128 runs (164 atoms): 930 to 4,250 s each on 16 vCPUs (AMD EPYC, Intel Xeon).", "HSE06 single point in VASP, 4 runs (164 atoms): 1,273 to 1,551 s each on 16 vCPUs (AMD EPYC)."]}